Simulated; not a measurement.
{"formula": "Ga5Al", "space_group": "Cmmm", "property": "relaxed structure and formation energy", "method": {"name": "r²SCAN", "program": "dft", "known_error": "On alloys and other crystals with few anions or none in our tests, it missed measured formation enthalpies by 0.05 eV per atom and volumes by 1.5% on average. Its competing phases and elements may have used any of our builds. Put on one zero, their energies agreed within 0.13 meV per atom in nine of ten, but about one magnetic run in fifty ended in another state."}, "notes": ["DFT took every step of the relaxation. No distortion of lower symmetry was looked for, except any that an order of spins or orbitals brings, so the crystal may be unstable against one.", "The hull is built from a list of measured and predicted phases of these elements, in the same method. Most of those were relaxed by a learned potential and then loosely by DFT, which in a few left the potential's cell as it was.", "The states at the Fermi level are averaged over about 0.1 eV.", "A label such as Ga1 counts that element's sites, in the structure's order.", "The formation energy is relative to α-Ga and fcc Al."], "values": {"formation_energy_eV_per_atom": 0.131, "energy_above_hull_meV_per_atom": 131, "cohesive_energy_eV_per_atom": 2.83, "band_gap_eV": 0.0, "states_at_fermi_level_per_eV_per_atom": 0.33, "unenhanced_sommerfeld_coefficient_mJ_per_K2_per_mol_of_atoms": 0.78, "density_g_per_cm3": 5.98, "volume_Å3_per_atom": 17.38, "magnetic_order": "none", "dimensions_of_bonding": 3, "is_polar": false, "nearest_neighbours_Å": {"Ga–Ga": 2.77, "Ga–Al": 2.8}, "neighbours": {"Ga1": "8 Ga (4 at 2.77 and 4 at 2.99 Å) and 4 Al at 2.96 Å [cuboctahedron]", "Ga2": "2 Al at 2.80 Å and 10 Ga at 2.81 to 2.99 Å [cuboctahedron]", "Ga3": "10 Ga at 2.77 to 3.03 Å and 2 Al at 2.97 Å [cuboctahedron]", "Al": "12 Ga (4 at 2.80, 4 at 2.96 and 4 at 2.97 Å) [cuboctahedron]"}, "shortest_distances_of_other_pairs_Å": {"Al–Al": 3.92}, "lowest_mixture_of_other_formulas": [{"formula": "Ga", "share_of_atoms": 0.833}, {"formula": "Al", "share_of_atoms": 0.167}], "energy_above_that_mixture_meV_per_atom": 131}, "structure": {"cell": {"a": 4.449, "b": 11.97, "c": 3.916}, "sites": [["Ga", "2a", 0, 0, 0], ["Ga", "4i", 0, 0.3329, 0], ["Ga", "4j", 0, 0.1642, 0.5], ["Al", "2c", 0.5, 0, 0.5]], "relaxed_in": "r²SCAN", "before_relaxation": {"source": "a calculated one from the Alexandria database", "space_group": "Cmmm", "cell": {"a": 4.58, "b": 11.864, "c": 4.077}, "sites": [["Ga", "2a", 0, 0, 0], ["Ga", "4i", 0, 0.3356, 0], ["Ga", "4j", 0, 0.1654, 0.5], ["Al", "2c", 0.5, 0, 0.5]]}}, "notes_on_the_results": {"notes": ["Another structure of this formula, one from Alexandria in space group I4/mcm, lies 21 meV per atom below the crystal. That structure has a formation energy of 0.110 eV per atom and 18.4 Å³ per atom, and is listed with 12 atoms in its primitive cell. On its own mesh of k-points, that structure's gap is zero in r²SCAN.", "No moments survive from a start with parallel spins."]}, "run_times": {"relaxation_and_ground_state": ["The learned potential PET-MAD, first guess at the structure, which DFT may not use (6 atoms): 12 s on 4 vCPUs (Intel Xeon).", "r²SCAN single point, 6 runs (6 atoms): from 7 s (336 k-points, light settings) to 13 s (120 k-points, spin-polarised) on 4 vCPUs, summing to 63 s.", "r²SCAN relaxation, 4 runs (6 atoms): from 11 s (144 k-points, 5 steps) to 46 s (144 k-points, 26 steps) on 4 vCPUs, summing to 1.9 min.", "r²SCAN relaxation, 2 runs (6 atoms, 864 k-points): 33 s (19 steps) and 39 s (12 steps) on 16 vCPUs (Intel Xeon).", "r²SCAN single point with band energies (6 atoms, 400 k-points, bands at 316 k-points): 13 s on 16 vCPUs (Intel Xeon).", "Together these used 35 vCPU-minutes."]}}